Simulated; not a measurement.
{"formula": "La2ZrN2Te2", "space_group": "I4/mmm", "property": "lattice thermal conductivity", "of": {"temperature_K": 300}, "method": {"name": "harmonic phonons by finite displacements in r²SCAN", "program": "Our DFT code for the forces and phonopy 4.13 for the interpolation, with our own scripts for the force constants and sums", "known_error": "In our tests of r²SCAN, 11 of 136 crystals with a measured structure had an imaginary mode, and in 7 crystals whose lowest mode was at 20i to 73i cm⁻¹, VASP's lay within 9 cm⁻¹ of it."}, "notes": ["Wavevectors q are in the reciprocal axes of the conventional cell.", "The values leave out spin–orbit coupling.", "The remaining notes are on the crystal's structure and ground state.", "With spin–orbit coupling a gap in r²SCAN is usually too narrow, so it needn't be nearer the real one than the gap without."], "caution": "The crystal's structure or ground state is in some doubt; see the notes after the results.", "structure": {"cell": {"a": 4.347, "c": 17.021}, "sites": [["La", "4e", 0, 0, 0.3983], ["Zr", "2a", 0, 0, 0], ["N", "4c", 0, 0.5, 0], ["Te", "4e", 0, 0, 0.1768]], "relaxed_in": "r²SCAN", "starting_structure": "a calculated one from the Alexandria database"}, "values": {"conductivity_W_per_m_K": null}, "ground_state": {"method": "r²SCAN", "program": "our DFT code", "energy_above_hull_meV_per_atom": 75, "magnetic_order": "none"}, "notes_on_the_results": {"notes": ["No conductivity was calculated, since the Boltzmann equation needs every phonon to be real.", "There are imaginary modes at 4 of the 4 wavevectors that were calculated. The lowest calculated mode is 171i cm⁻¹ at q = (1/2, 1/2, 0). It has 100% of its kinetic energy on N, and moves the atoms mostly perpendicular to c. N moves furthest. So the crystal would distort at 0 K, unless zero-point motion prevents it. Heat can make such a structure stable, which harmonic phonons can't show.", "The remaining notes are on the crystal's structure and ground state.", "Without spin–orbit coupling, a narrow gap in r²SCAN of a compound of Sb, Te, Hg or Tl can be too wide as well as too narrow."]}, "run_times": {"this_property": ["Our DFT code, r²SCAN single point (7 atoms, 512 k-points): 11 s on 4 vCPUs (AMD EPYC).", "Our DFT code, r²SCAN single point, 24 runs: from 13 s (7 atoms, 512 k-points) to 1.9 min (14 atoms, 256 k-points) on 16 vCPUs, summing to 17 min.", "Our DFT code, r²SCAN DFPT permittivity and Born charges with their ground state (7 atoms, 243 k-points, further k-points of its own for the field's response): 14 s on 16 vCPUs (AMD EPYC).", "phonopy, phonon spectrum and thermal properties from given force constants (7 atoms): 2 s on 4 vCPUs (Intel Xeon).", "phonopy, phonon density of states from given force constants (7 atoms): 2 s on 4 vCPUs (Intel Xeon).", "Together these used 4.6 vCPU-hours."]}}